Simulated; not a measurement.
{"title": "Self-diffusion of W in β-W, by vacancies", "series": ["Guests in β-W, on the host's site"], "method": "Plane-wave PAW DFT in our DFT code, in a neutral periodic cell of the ideal crystal, of fixed size, at 0 K, with no zero-point energy or spin–orbit coupling. The learned potential PET-OMat-S 1.0 proposed starting structures, and gives none of the values. r²SCAN relaxed them with quicker settings: a 2×2×2 k-mesh, a smearing of 0.2 eV, coarser grids, larger cores for a host's late metals, and plane waves that fade out around 390 eV. r²SCAN's energies are single points at those structures, on a 5×5×5 mesh (interpolated from a coarser one) with that cutoff at 390 eV and a search for lower electronic and magnetic states, and are extrapolated from a smearing of 0.1 eV to none. PBEsol, RPBE and optB86b-vdW gave single points on the coarse mesh, with spin only where r²SCAN has moments and with those structures stretched to each one's own lattice, and take r²SCAN's correction for the mesh.", "search": "The potential found 15 forms and tried 59 paths between them. r²SCAN then made 23 relaxations, screened the saddles that could matter by single points, and made 11 climbing-image elastic bands, from bent starts. No saddle's vibrations were calculated. The search allows one vacancy, within 5.1 Å of the guest, and at most one host atom on a wrong site, so it leaves out clusters of vacancies. This is diffusion through the perfect lattice, while in a real film grain boundaries are often much faster.", "definitions": "The guest is one marked atom of the host's. The migration barrier is the highest saddle of the lowest path found on which the guest can travel without end, over the defect's lowest form. The activation energy also has the cost of making the vacancy. A removed host atom joins the host. A relaxation volume is by how much the defect would swell a free crystal, and directions are on the conventional cell's three axes.", "known_errors": "Against measurements, the main method's activation energies were 7% off on average (0.23 eV, and at worst 32% too low, for Pt in Pt) for self-diffusion in 9 metals, and 6% off on average (0.22 eV, and at worst 17% too high, for Al in Zr) for 14 solutes in Ni, W, Ti and Zr. Differences between guests in one host were off by 0.28 eV, which is 74% of their mean size, and 10 of the 11 over 0.3 eV had the right sign. That misses our mark for the differences. The barrier wasn't checked apart from the other terms. In tests, a final mesh 1.6 times as dense moved 9 barriers by 0.01 eV on average (0.4% of their size, and 0.03 eV at most), and 21 vacancies' formation energies by 0.03 eV on average (1.4% of their size, and 0.13 eV at most). Cells of twice the size moved 14 barriers by 0.09 eV on average (3.0% of their size, and 0.39 eV at most), and 12 vacancies' formation energies by 0.07 eV on average (2.3% of their size, and 0.29 eV at most). VASP in our DFT code's place moved 7 barriers by 0.01 eV on average (0.3% of their size, and 0.02 eV at most), and 4 vacancies' formation energies by 0.01 eV on average (0.3% of their size, and 0.02 eV at most). The search can miss a lower path or form. Of 53 routes that a test searched again, twice as hard and with other potentials, 4 ended with a saddle or a resting form over 0.1 eV lower, and 2 with one that much higher, by up to 23% of the barrier. ", "host": {"name": "β-W", "structure": "A15 (the β phase)", "space_group": "Pm-3n (223)", "r²SCAN lattice constants, Å": [5.054, 5.054, 5.054], "r²SCAN bulk modulus, GPa": 314, "supercell": "128 sites, at least 14.29 Å from their images"}, "values": {"migration barrier, eV": {"r²SCAN": 2.97, "PBEsol": 2.78, "RPBE": 2.77, "optB86b-vdW": 2.73}, "vacancy's formation energy, eV": {"r²SCAN": 3.76, "PBEsol": 3.75, "RPBE": 3.47, "optB86b-vdW": 3.61}, "activation energy with equilibrium vacancies, eV": {"r²SCAN": 6.73, "PBEsol": 6.53, "RPBE": 6.24, "optB86b-vdW": 6.33}, "directions": "That barrier is for travel in all three dimensions.", "agreement": "r²SCAN, PBEsol, RPBE and optB86b-vdW put the migration barrier from 2.73 to 2.97 eV, a spread of 8% of r²SCAN's value."}, "rates": {"about": "Each is log₁₀ of a rate in s⁻¹, as ν exp(−E/kT) with that functional's energy. ν is 3.2 THz, the frequency in a sine-shaped well of the limiting hop's r²SCAN height, length and mass. That leaves out the entropy and the number of equivalent hops, which can add two or more decades, and an error of 0.1 eV is 0.75 decades at 400 °C.", "one vacancy's passages over the highest saddle": {"100 °C": {"r²SCAN": -27.6, "PBEsol": -25.1, "RPBE": -24.9, "optB86b-vdW": -24.3}, "400 °C": {"r²SCAN": -9.7, "PBEsol": -8.3, "RPBE": -8.2, "optB86b-vdW": -7.9}, "800 °C": {"r²SCAN": -1.4, "PBEsol": -0.5, "RPBE": -0.5, "optB86b-vdW": -0.3}}, "one guest atom's, with equilibrium vacancies": {"100 °C": {"r²SCAN": -78.4, "PBEsol": -75.7, "RPBE": -71.7, "optB86b-vdW": -73.0}, "400 °C": {"r²SCAN": -37.9, "PBEsol": -36.4, "RPBE": -34.2, "optB86b-vdW": -34.9}, "800 °C": {"r²SCAN": -19.1, "PBEsol": -18.2, "RPBE": -16.8, "optB86b-vdW": -17.2}}}, "the lowest form, in r²SCAN": {"form": "The guest is on a site of W, 0.01 Å from its centre. Empty site: W (4.7 Å from the guest).", "guest's nearest atoms' distances, Å": {"W": [2.52, 2.53, 2.82, 2.82, 2.83, 2.85, 3.08, 3.08, 3.08, 3.09, 3.1, 3.1, 3.1, 3.1]}, "guest's Bader charge, e": 0.08, "guest's Bader volume, Å³": 16.0, "guest's moment, μB": 0.0, "relaxation volume, Å³": -6.5, "atoms around the guest (x y z from it, Å)": "W 0.00 -2.52 0.00; W 0.00 2.53 -0.01; W 0.01 -1.25 2.53; W 0.00 -1.25 -2.53; W 2.53 1.27 -0.01; W -2.52 1.33 0.04; W -2.52 -1.24 1.26; W -1.26 1.28 -2.51; W -2.52 -1.25 -1.26; W 2.53 -1.25 1.26; W 2.53 -1.25 -1.27; W -1.25 1.27 2.53; W 1.28 1.28 2.52; W 1.27 1.27 -2.53"}, "the highest saddle, in r²SCAN": {"on a hop in which": "an atom of W moves 2.7 Å", "that atom's nearest atoms' distances, Å": {"W": [2.48, 2.64, 2.64, 2.72, 2.73, 3.08]}, "guest's nearest atoms' distances, Å": {"W": [2.48, 2.5, 2.74, 2.82, 2.82, 3.01, 3.01, 3.07, 3.08, 3.1, 3.1, 3.21, 3.21]}, "guest's Bader charge, e": 0.0, "guest's Bader volume, Å³": 16.9, "guest's moment, μB": 0.0, "relaxation volume, Å³": -5.9, "atoms around the guest (x y z from it, Å)": "W -2.08 0.00 -1.35; W 2.49 0.00 -0.07; W -1.36 0.00 2.38; W 1.22 -2.54 -0.08; W 1.22 2.54 -0.08; W 1.21 -1.27 2.45; W 1.20 1.27 2.45; W -1.30 -2.52 1.18; W -1.30 2.52 1.18; W 1.12 -1.26 -2.60; W 1.12 1.26 -2.60; W -1.29 -2.61 -1.35; W -1.29 2.61 -1.35"}, "path": {"about": "Energies here are r²SCAN's with the quicker settings, over form A, which is the lowest with the final ones. These hops can be repeated without end, and each round advances the guest by 5.05 Å along [0 0 1] on average.", "forms": {"A": {"energy, eV": 0.0, "form": "The guest is on a site of W, 0.01 Å from its centre. Empty site: W (4.7 Å from the guest)."}, "B": {"energy, eV": 0.01, "form": "The guest is on a site of W, 0.01 Å from its centre. Empty site: W (4.5 Å from the guest)."}, "C": {"energy, eV": 0.47, "form": "The guest is on a site of W, 0.04 Å from its centre. Empty site: W (5.0 Å from the guest)."}, "D": {"energy, eV": 0.01, "form": "The guest is on a site of W, 0.07 Å from its centre. Empty site: W (2.8 Å from the guest)."}, "E": {"energy, eV": 0.47, "form": "The guest is on a site of W, 0.06 Å from its centre. Empty site: W (2.8 Å from the guest)."}, "F": {"energy, eV": 0.01, "form": "The guest is on a site of W, 0.15 Å from its centre. Empty site: W (2.4 Å from the guest)."}}, "hops": [{"from": "B", "to": "C", "in which": "an atom of W moves 2.7 Å", "top, eV": 2.94}, {"from": "C", "to": "B", "in which": "an atom of W moves 2.7 Å", "top, eV": 2.94}, {"from": "B", "to": "D", "in which": "an atom of W moves 2.21 Å", "top, eV": 2.04}, {"from": "D", "to": "E", "in which": "the guest moves 2.7 Å", "top, eV": 2.94}, {"from": "E", "to": "F", "in which": "an atom of W moves 2.7 Å", "top, eV": 2.94}, {"from": "F", "to": "E", "in which": "an atom of W moves 2.7 Å", "top, eV": 2.94}, {"from": "E", "to": "D", "in which": "the guest moves 2.7 Å", "top, eV": 2.94}, {"from": "D", "to": "B", "in which": "an atom of W moves 2.21 Å", "top, eV": 2.04}]}, "run_times": ["r²SCAN relaxation of the perfect supercell, in our DFT code (128 atoms): 149 s on 16 vCPUs (AMD EPYC).", "r²SCAN single points at the full cutoff, on the fine mesh with a search for lower electronic states, and on the coarse mesh, in our DFT code, 8 runs (127 to 128 atoms): 1,356 to 1,850 s each on 16 vCPUs (AMD EPYC).", "single points in PBEsol, RPBE, optB86b-vdW, in our DFT code, 3 runs (127 to 128 atoms): 244 to 2,722 s each on 8 vCPUs (AMD EPYC, Intel Xeon).", "relaxations of a reference crystal or molecule in each functional, in our DFT code, 4 runs (1 to 8 atoms): 4 to 27 s each on 8 vCPUs (AMD EPYC, Intel Xeon).", "a search for forms and paths with the learned potential PET-OMat-S 1.0, which only proposes structures (127 atoms): 509 s on 8 vCPUs (Intel Xeon).", "a stretch of the search for the lowest path, which is many r²SCAN relaxations and elastic bands, in our DFT code, 4 runs (127 atoms): 1,644 to 3,516 s each on 16 vCPUs (AMD EPYC, Intel Xeon).", "a search for single sites' forms with the learned potential PET-OMat-S 1.0, which only proposes structures (127 atoms): 519 s on 4 vCPUs (AMD EPYC).", "r²SCAN relaxations of one site, in our DFT code (127 atoms): 580 s on 8 vCPUs (Intel Xeon)."]}